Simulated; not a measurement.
{"step": "Rh(acac)(cod)* → Rh(CH3C(O)CHC(CH2)O)(cod)* + H*", "covered_by": "B*, 20 in the cell, or 11.2 a nm²", "abbreviations": {"acac": "acetylacetonate, C5H7O2", "cod": "1,5-cyclooctadiene, C8H12"}, "face": "Rh(211)", "about": "Part of a network of reactions for the thermal atomic layer deposition of Rh on itself. The slab was cut from the crystal at rev-vdW-DF2's lattice (a = 3.811 Å), and is 8.4 Å thick, with its lowest 50% of atoms held. It has (111) terraces three atoms wide, between (100) steps. In rev-vdW-DF2's tests of this slab with Cl, CO and an adatom, a finer k-mesh than the energies' moved an energy of adsorption by up to 0.02 eV (1.3%), a wider cell (where the site was the same) by 0.006 eV (0.4%), and more held layers by 0.03 eV (1.7%), where the percentages are of those energies' mean size. The clean slab has no moment in rev-vdW-DF2, but r²SCAN+rVV10 has a magnetic state that is 2 meV an atom lower, which isn't used.", "method": "Plane-wave PAW DFT in our DFT code. rev-vdW-DF2 made the structures and vibrations, from starts that learned potentials proposed, and r²SCAN+rVV10, optB88-vdW and RPBE are single points on those structures. optB88-vdW is close kin to rev-vdW-DF2, so their agreement shows little. RPBE has no dispersion, so it binds large fragments too weakly, to the slab and to each other. A star marks what is adsorbed. Energies are electronic, with no zero-point energy unless they say so. PET-MAD ran with D3 dispersion. The slab is Rh120, with its lowest 60 atoms held, in a cell of 1.78 nm² by 27.5 Å, with a dipole correction. Its k-mesh is 2×2 shifted for structures and 2×2 shifted for energies, which are extrapolated from a Gaussian smearing of 0.2 eV. Each energy had a search for lower electronic states. rev-vdW-DF2's also tested for a magnet, and the other methods have spin only where it found one. In a bond or a structure the slab's atoms are marked (s) and the layer's (l), and z is from the slab's highest atom under the layer alone. Atoms count as bonded within 1.22 times the sum of their covalent radii plus 0.1 Å, and hollows of different stacking aren't told apart. Wavenumbers are with the slab held still, so by the reduced mass the stretch of a bond to one of its atoms is too low, by up to about half where that atom is much the lighter. The layer is held still too, so the stretch of a heavy atom's bond to one of its light atoms can be several times too low. The layer serves as the surface. Its atoms stay near their places in the lowest arrangement found in which all touch the slab, and none of the slab's moves by over about 1.8 Å. Each energy is taken against that layer alone. Whatever the equation names is added to the whole layer. Whether such a layer would form, or last at a process's temperature, isn't tested here. Each reactant and product is at its lowest found, in a cell of its own with the whole layer.", "the_layer_alone_in_rev-vdW-DF2": {"copies_by_their_bonds": {"B to 5 Rh": 11, "B to 6 Rh": 6, "B to 7 Rh": 2, "B to 3 Rh": 1}, "contacts_of_bonding_length_between_copies": {"B–B": 2}, "copies_under_a_slab_atom": 9, "it_rebuilds_the_face": "It moves atoms of the slab by up to about 1.6 Å."}, "search": "The learned potential PET-MAD began 18 scans and 40 guesses with the bonds half made, and refined the lowest. DFT tried 2 of its lowest paths, and a lower one may exist. Moves between sites are taken to be faster than the step.", "known_errors": ["Against 15 barriers of small molecules on Ru, Rh, Ir and NiAl, derived from measurements (three are those of functionals that match molecular beams, one of them RPBE), the mean absolute error was 0.41 eV (46% of the mean size) in rev-vdW-DF2, 0.50 (55%) in r²SCAN+rVV10, 0.35 (39%) in optB88-vdW and 0.16 (18%) in RPBE. On average rev-vdW-DF2 put the 7 from the gas 0.56 eV (77%) too low, the 5 splittings on the surface 0.29 eV (31%) too low and the 3 recombinations 0.28 eV (22%) too high. In rev-vdW-DF2, 29 differences between them of over 0.2 eV (0.87 on average) were 58% off, and 86% had the right sign. So rev-vdW-DF2 missed our pass mark (0.2 eV and 25%, with differences under 50% off and 85% right in sign). RPBE met it. Trends between faces are barely tested. No measured case had a halogen, a precursor or a large ligand, or was on Mo or a silicide.", "In all 26 whole reactions that were checked against tabulated enthalpies (of metal halides, carbonyls and RuO₄), all four methods put the way from the gaseous precursor to the film too far uphill, by a mean 1.6 to 1.9 eV a molecule (47% to 57% of the mean size). Their spread doesn't show this error, and how it's shared among the steps is unknown.", "That check is of clean faces. Among spectators only two values were checked, water's binding among O on Ru and CO's barrier to burning among O on Rh (with 0.44 of a layer, against the measured 0.5), and the mean absolute error was 0.18 eV (20% of the mean size) in rev-vdW-DF2, 0.33 (37%) in r²SCAN+rVV10, 0.18 (21%) in optB88-vdW and 0.27 (30%) in RPBE. These are too few for a pass.", "A lower arrangement may exist. A fragment that is no step's reactant has seldom had such a start.", "Of 161 random states and tops on covered faces, a search twice as long from another seed found one lower by over 0.1 eV for 29 (18%), by 1.12 eV at most, and only a higher one for 25. It found one for 1 of the 2 that had none.", "In 14 random cases with no spin in the narrower cells, VASP's r²SCAN+rVV10 gave the saddles' heights over their two ends within 0.008 eV of this program's on average (1.0% of their mean size), and 0.04 eV at worst."], "outcome": "The top is a saddle that was converged on DFT's forces, with a negative curvature along its mode. DFT relaxations from its two sides gave the structures before and after it. Those could stop at 0.05 eV/Å, so either may be a shelf and no true minimum.", "top_above_the_reactants_eV": {"covered": {"rev-vdW-DF2": 0.53, "r²SCAN+rVV10": 0.53, "optB88-vdW": 0.6, "RPBE": 0.63, "range": "0.10 eV, 17% of their mean size (0.07 eV without RPBE)"}, "clean": {"rev-vdW-DF2": 0.39, "r²SCAN+rVV10": 0.38, "optB88-vdW": 0.5, "RPBE": 0.58}}, "top_above_the_free_molecule_eV": {"covered": {"rev-vdW-DF2": -2.47, "r²SCAN+rVV10": -3.04, "optB88-vdW": -2.51, "RPBE": 0.75, "range": "3.79 eV, 173% of their mean size (0.57 eV without RPBE)", "signs": "differ, but only by RPBE's"}, "clean": {"rev-vdW-DF2": -3.12, "r²SCAN+rVV10": -3.87, "optB88-vdW": -2.96, "RPBE": 0.42}}, "rise_of_the_top_from_the_clean_face_eV": {"rev-vdW-DF2": 0.65, "r²SCAN+rVV10": 0.84, "optB88-vdW": 0.45, "RPBE": 0.33, "range": "0.51 eV, 90% of their mean size (0.39 eV without RPBE)", "signs": "agree"}, "rates": {"about": "By transition-state theory, at kT/h over the highest in free energy of the top and the two sides, with no tunnelling, diffusion or count of equivalent paths. Where two fragments meet, a constant is per site, and is to be multiplied by both coverages. The adsorbate's atoms vibrate harmonically on a rigid slab, with imaginary modes and those under 50 cm⁻¹ raised to that, which understates the entropy of what is loosely bound. They leave out the layer's own vibrations and the entropy of its arrangements. The products apart have no energy here, so no rise to them is counted.", "°C": [200, 300, 400], "forward": {"rev-vdW-DF2_zero_point_change_to_the_top_eV": -0.13, "rev-vdW-DF2_prefactor_over_the_top_at_300_°C_per_s": "3.3e+12", "log10_rate_constant_per_s": {"rev-vdW-DF2": [8.3, 9.0, 9.6], "r²SCAN+rVV10": [8.3, 9.1, 9.6], "optB88-vdW": [7.5, 8.4, 9.0], "RPBE": [7.2, 8.1, 8.8], "range": [1.1, 1.0, 0.8], "range_without_RPBE": [0.8, 0.7, 0.6]}}, "from_the_gas": {"about": "Of an ideal gas that is trapped at every collision, and then either leaves or takes this step, on 15 sites a nm².", "collisions_per_site_and_s_at_10_Pa": [4600.0, 4200.0, 3800.0], "log10_chance_per_collision": {"rev-vdW-DF2": [0.0, 0.0, 0.0], "r²SCAN+rVV10": [0.0, 0.0, 0.0], "optB88-vdW": [0.0, 0.0, 0.0], "RPBE": [-14.5, -13.3, -12.4], "range": [14.5, 13.3, 12.4], "range_without_RPBE": [0.0, 0.0, 0.0]}}}, "in_rev-vdW-DF2": {"apart": {"Rh(acac)(cod)*": "Rh to 1 Rh; C to 1 Rh (×3); O to 1 B; O to 1 Rh"}, "along_the_path": {"before": {"eV_against_the_top_on_the_structures_mesh": -0.53, "parting_C11–H13_Å": 1.12, "bonded": "Rh to 1 Rh; C to 1 Rh (×3); O to 1 B; O to 1 Rh"}, "top": {"eV_against_the_top_on_the_structures_mesh": 0.0, "parting_C11–H13_Å": 1.53, "bonded": "Rh to 1 Rh; C to 1 Rh (×4); O to 1 B; H to 1 Rh; O to 1 Rh"}, "after": {"eV_against_the_top_on_the_structures_mesh": -0.74, "parting_C11–H13_Å": 2.84, "bonded": "Rh to 1 Rh; C to 1 Rh (×4); O to 1 B; H to 3 Rh; O to 1 Rh"}}, "at_the_top": {"bonds_to_the_slab_Å": {"Rh1–Rh(s)": [3.02], "C6–Rh(s)": [2.12], "O7–B(l)": [1.44], "C8–Rh(s)": [2.21], "C10–Rh(s)": [2.26], "C11–Rh(s)": [2.3], "H13–Rh(s)": [1.65], "O15–Rh(s)": [2.25]}, "own_bonds_Å": {"C2–C6": 1.51, "Rh1–O7": 2.17, "C6–O7": 1.49, "C6–C8": 1.48, "C8–C10": 1.44, "C10–C11": 1.49, "Rh1–O15": 2.07, "C10–O15": 1.34, "Rh1–C16": 2.13, "Rh1–C18": 2.13, "C16–C18": 1.41, "C18–C20": 1.52, "C20–C23": 1.54, "Rh1–C26": 2.11, "C23–C26": 1.51, "Rh1–C28": 2.13, "C26–C28": 1.41, "C28–C30": 1.52, "C16–C33": 1.51, "C30–C33": 1.54}, "bader_charge_e": -0.7, "bader_charges_e": {"Rh1": 0.63, "C2": 0.03, "C6": 0.29, "O7": -1.22, "C8": -0.09, "C10": 0.56, "C11": -0.11, "O15": -1.07, "C16": -0.08, "C18": -0.08, "C20": 0.05, "C23": 0.06, "C26": -0.07, "C28": -0.08, "C30": 0.04, "C33": 0.04}, "work_function_eV": {"the_layer_alone": 5.22, "with_it": 4.13}, "wavenumbers_cm-1": "982i 48 51 68 82 83 107 142 163 173 184 206 233 250 252 260 268 290 333 343 358 375 380 396 408 448 467 477 500 507 543 565 570 655 669 677 685 717 771 775 783 813 820 836 860 864 866 879 943 945 964 974 984 1002 1008 1022 1039 1054 1076 1089 1142 1159 1161 1171 1171 1200 1215 1230 1276 1282 1288 1311 1320 1344 1349 1361 1380 1396 1399 1412 1421 1421 1430 1455 1460 1470 1793 2813 2838 2888 2899 2905 2910 2947 2955 2956 2960 2982 2987 2992 3020 3021 3022 3024 3037", "structure_Å": "Rh1 0.00 0.00 2.25; C2 -4.11 1.16 1.64; H3 -4.09 0.87 2.71; H4 -5.04 0.79 1.18; H5 -4.10 2.26 1.57; C6 -2.90 0.57 0.95; O7 -1.70 1.17 1.59; C8 -2.93 -0.89 0.74; H9 -3.96 -1.27 0.74; C10 -1.93 -1.92 0.88; C11 -2.29 -3.36 0.88; H12 -3.35 -3.58 0.70; H13 -1.13 -4.18 0.32; H14 -1.97 -3.85 1.82; O15 -0.67 -1.71 1.29; C16 1.10 1.76 2.77; H17 0.70 2.59 2.16; C18 0.33 1.34 3.87; H19 -0.64 1.84 4.03; C20 0.95 0.66 5.08; H21 2.00 0.97 5.18; H22 0.44 1.01 6.00; C23 0.84 -0.87 4.98; H24 1.61 -1.36 5.61; H25 -0.13 -1.19 5.37; C26 0.95 -1.35 3.55; H27 0.49 -2.33 3.37; C28 1.89 -0.92 2.59; H29 2.06 -1.61 1.75; C30 3.01 0.07 2.84; H31 3.40 -0.07 3.86; H32 3.85 -0.16 2.15; C33 2.58 1.53 2.61; H34 3.14 2.22 3.27; H35 2.85 1.83 1.58; Rh(s) 0.03 0.63 -0.71; Rh(s) -2.69 1.36 -1.01; B(l) -1.22 1.88 0.44; Rh(s) -2.21 -1.36 -1.29; Rh(s) -1.71 -4.08 -1.22; Rh(s) 0.56 -2.12 -0.55"}}, "notes": ["Rh(acac)(cod)* is bound differently on the clean face (Rh to 5 Rh; C to 1 Rh (×4); O to 1 Rh (×2); H to 1 Rh), so the two faces' values are of unlike states.", "Rh(acac)(cod)* is taken as it lands from the gas, with no full bond from its Rh to the slab. A form with one may be much lower, and may be the one in which it lands on another face.", "The two faces' tops are bound in unlike ways, so their difference includes a change of path.", "In RPBE the reactant lies above the free molecule at this structure, so barriers and rates from that state mean little there."], "doubts": ["Some of these results are doubtful; see the notes after them."], "notes_on_the_results": {"doubts": ["Rh(acac)(cod)* moves an atom of the slab or the layer by 0.93 Å, so it doesn't simply lie on the face as that was cut.", "The top moves an atom of the slab or the layer by 1.03 Å, so it doesn't simply lie on the face as that was cut."]}, "run_times": ["a search for a fragment's layers with the learned potential PET-MAD (162 atoms): 10,032 s on 16 vCPUs (AMD EPYC).", "anneals by molecular dynamics, and relaxations with a learned potential, and not DFT (140 atoms): 76 s on one shared H100.", "relaxations with a learned potential, and not DFT (140 atoms): 1 s on one shared H100.", "rev-vdW-DF2 relaxation of a slab in our DFT code, 5 runs (140 atoms): 194 to 625 s each on 16 vCPUs (AMD EPYC, Intel Xeon).", "rev-vdW-DF2 single point on a slab in our DFT code, with a search for lower electronic states, 4 runs (140 to 175 atoms): 91 to 1,295 s each on 16 vCPUs (AMD EPYC, Intel Xeon).", "a search for a fragment's poses with the learned potential PET-MAD (175 atoms): 4,739 s on 16 vCPUs (Intel Xeon).", "a search for a step's saddles with the learned potential PET-MAD (175 atoms): 3,405 s on 16 vCPUs (Intel Xeon).", "rev-vdW-DF2 search for a saddle and its ends in our DFT code, with the learned potential PET-MAD choosing the steps (175 atoms): 2,547 s on 16 vCPUs (AMD EPYC).", "r²SCAN+rVV10 single point on a slab in our DFT code, with a search for lower electronic states, 2 runs (140 to 175 atoms): 363 to 618 s each on 16 vCPUs (AMD EPYC, Intel Xeon).", "optB88-vdW single point on a slab in our DFT code, with a search for lower electronic states, 2 runs (140 to 175 atoms): 415 to 731 s each on 16 vCPUs (Intel Xeon).", "RPBE single point on a slab in our DFT code, with a search for lower electronic states, 2 runs (140 to 175 atoms): 81 to 186 s each on 16 vCPUs (AMD EPYC, Intel Xeon).", "rev-vdW-DF2 force constants of an adsorbate by finite differences in our DFT code, 6 runs (175 atoms): 2,620 to 5,485 s each on 16 vCPUs (AMD EPYC, Intel Xeon)."]}